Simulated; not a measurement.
{"formula": "BaAg2SnS4", "space_group": "I222", "property": "band gap under pressure", "method": {"name": "r²SCAN, from cells of slightly less and more volume with the shape and atoms relaxed, at 0 K", "program": "dft", "known_error": "In our tests of r²SCAN on nine mostly stiff crystals without moments, the gap's dE/d ln V was on average 1.0 eV from the measured one and its dE/dP 7 meV per GPa, though a soft crystal's error per GPa can be many times that."}, "notes": ["The slopes leave out spin–orbit coupling, which can change them.", "The remaining notes are on the crystal's structure and ground state.", "r²SCAN puts Cu's and Ag's filled d levels too high, so such a compound's gap is typically 0.6 to 1.1 eV too narrow, and can close."], "structure": {"cell": {"a": 6.862, "b": 7.232, "c": 8.188}, "sites": [["Ag", "4i", 0, 0, 0.3134], ["Ba", "2b", 0.5, 0, 0], ["Sn", "2d", 0, 0.5, 0], ["S", "8k", 0.2031, 0.3088, 0.1701]], "relaxed_in": "r²SCAN", "starting_structure": "a measured one from the Crystallography Open Database"}, "values": {"gap_slope_with_pressure_meV_per_GPa": -62.1, "gap_slope_with_log_volume_eV": 2.21, "least_direct_gap_slope_with_log_volume_eV": 2.0, "hydrostatic_bulk_modulus_GPa": 35.5}, "ground_state": {"method": "r²SCAN", "program": "dft", "energy_above_hull_meV_per_atom": 0, "band_gap_eV": 0.82, "band_gap_with_spin_orbit_eV": 0.81, "magnetic_order": "none"}, "notes_on_the_results": {"notes": ["With 2% less and more volume (steps of 0.02 in ln V), and the shape and atoms relaxed, the pressure changes by +0.75 and −0.67 GPa, which is a bulk modulus of 35.5 GPa. Each 1% of volume changes a by 0.04%, b by 0.52% and c by 0.44%.", "The r²SCAN gap changes by −43 meV when squeezed and by +46 meV when stretched, so dE/d ln V is 2.21 eV and dE/dP is −62.1 meV per GPa.", "The least direct gap changes by −38 meV when squeezed and by +41 meV when stretched, so its dE/d ln V is 2.00 eV and its dE/dP is −56.3 meV per GPa."]}, "run_times": {"this_property": ["r²SCAN relaxation in a fixed cell, 6 runs (8 atoms, 192 k-points): from 8 s (1 step) to 16 s (5 steps) on 16 vCPUs (AMD EPYC), summing to 73 s.", "r²SCAN single point with band energies, 3 runs (8 atoms, bands at 37 k-points): from 14 s to 20 s (both of those: 5×5×5 k-mesh) on 4 vCPUs (AMD EPYC), summing to 49 s.", "Together these used 23 vCPU-minutes."]}}